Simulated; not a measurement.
{"formula": "MnSc2O4", "space_group": "Fd-3m", "property": "Bader charges", "method": {"name": "r²SCAN+U (U = 1.7 eV on Mn), with Bader's analysis of the density", "program": "our DFT code", "known_error": "In our tests on over 100 crystals, our DFT code's and VASP's mean charges of an element differed by 0.01 e in the median, and by about 0.3 e at most, in perchlorates, where our DFT code's match a calculation with all the electrons."}, "notes": ["A Bader charge is not an oxidation state: in a salt it's usually smaller, and in an alloy it also counts how the atoms share the space.", "Our own script averages the atoms' charges, and gives any maximum of the density on a bond between two like atoms of a non-metal or metalloid to those atoms.", "The remaining notes are on the crystal's structure and ground state.", "In our tests on oxides of divalent Mn or Ni, the gap in r²SCAN with a U was mostly too narrow, by up to 1.8 eV.", "r²SCAN+U can choose the wrong magnetic order, or give one to a crystal that really has none."], "structure": {"origin_choice": 2, "cell": {"a": 8.842}, "sites": [["Mn", "8a", 0.125, 0.125, 0.125], ["Sc", "16d", 0.5, 0.5, 0.5], ["O", "32e", 0.2614, 0.2614, 0.2614]], "relaxed_in": "r²SCAN+U (U = 1.7 eV on Mn)", "starting_structure": "a calculated one from the Open Quantum Materials Database"}, "values": {"mean_charges_e": {"Mn": 1.51, "Sc": 2.07, "O": -1.41}, "mean_basin_volumes_Å3": {"Mn": 12.6, "Sc": 8.3, "O": 14.3}}, "ground_state": {"method": "r²SCAN+U", "program": "our DFT code", "energy_above_hull_meV_per_atom": 0, "magnetic_order": "antiferromagnetic"}, "run_times": {"this_property": ["Our DFT code, r²SCAN+U single point with Bader charges (14 atoms, 6×6×6 k-mesh, spin-polarised): 31 s on 4 vCPUs (AMD EPYC)."]}}